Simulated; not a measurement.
{"formula": "Sc3Ga4Al2", "space_group": "C2/m", "property": "optical response and colour of a metal", "method": {"name": "r²SCAN", "program": "dft", "known_error": "In our tests on 21 metals, its reflectance near 633 nm missed the measured one by 4 percentage points in the median, but by 19 to 28 in copper, TiN and AuAl₂, and in an earlier test by 38 in VN."}, "notes": ["The spectrum is that of independent particles, without local fields or spin–orbit coupling. The free electrons' damping isn't calculated, but taken as 0.1 eV. The transitions between bands are smeared by 0.1 eV, and their lifetimes, which would smooth peaks and dips, are left out.", "A reflectance is a flat surface's at normal incidence, and the colour is that of its mirror reflection in daylight. They and ε are means over polarisations. The film is free-standing and has that mean ε, and the sunlight is AM1.5G. The sphere is far smaller than the wavelength, and a value for a range is a mean over photon energy. The dip is the lowest clear local minimum from 390 to 750 nm, and its place is only rough.", "The lowest plasmon is taken as the first energy at which ε₁ rises through zero with an ε₂ under 2, or under 5 if that zero is sharp. The strongest peak of energy loss can lie far higher. Over 8 eV ε₁ often grazes zero, so the plasmon can be many eV wide, and another zero could have counted. Its energy hasn't been tested against measurement."], "values": {"unscreened_plasma_energy_of_free_electrons_eV": 3.53, "least_unscreened_plasma_energy_over_polarisations_eV": 3.29, "polarisation_of_plasmon_and_onset": "in the direction in which the crystal conducts best", "lowest_plasmon_eV": 15.02, "interband_onset_eV": null, "reflectance_percent": {"450 nm": 53, "550 nm": 52, "633 nm": 56, "650 nm": 57}, "permittivity_at_633_nm": {"ε1": 1.2, "ε2": 24}, "dip_in_reflectance": {"wavelength_nm": 510, "reflectance_percent": 51}, "interband_ε2": {"0.5 eV": 58, "0.75 eV": 36, "1 eV": 31, "1.25 eV": 31, "1.5 eV": 28, "2 eV": 23, "3 eV": 19, "5 eV": 9.6}, "colour_CIELAB": {"L*": 78, "a*": 3, "b*": 0, "C*": 3}, "sunlight_absorbed_by_an_opaque_piece_percent": 43, "daylight_through_a_10_nm_film_percent": 22, "width_of_hyperbolic_range_eV": 0.0, "absorption_of_a_small_sphere_in_water_um2_per_um3": {"400 to 700 nm": 12, "700 to 1350 nm": 4.4}, "mean_interband_ε2_from_800_to_2500_nm": 35}, "structure": {"cell": {"a": 9.977, "b": 4.313, "c": 8.18, "beta": 115.31}, "sites": [["Sc", "2a", 0, 0, 0], ["Sc", "4i", 0.3365, 0, 0.3303], ["Ga", "4i", 0.0688, 0, 0.4032], ["Ga", "4i", 0.2945, 0, 0.9613], ["Al", "4i", 0.3865, 0, 0.7198]], "relaxed_in": "r²SCAN", "starting_structure": "a calculated one from the Alexandria database"}, "ground_state": {"method": "r²SCAN", "program": "dft", "energy_above_hull_meV_per_atom": 10, "magnetic_order": "none"}, "notes_on_the_results": {"notes": ["The free electrons' plasma energy is 3.53 eV (3.8 at 49° from a, 3.5 along b and 3.3 at 24° from c). The plasmon is given for light polarised in the direction in which the crystal conducts best. That polarisation's ε₁ first rises through zero at 2.21 eV, but with an ε₂ of 17 that is too damped to count as a plasmon. The lowest zero that is sharp, or has little loss, is the plasmon at 15.02 eV.", "For light polarised in the direction in which the crystal conducts best, the ε₂ of the transitions between bands is already over 1 at 0.3 eV, the lowest energy that is looked at, so no onset is given. A clear window, in which it stays under 1 just above the plasmon, is looked for only where the plasmon lies under 5 eV.", "At 633 nm, by axis, ε is −4.0 + 19i at 43° from a, 2.6 + 25i at 17° from c and 5.0 + 27i along b.", "The absorption of a small sphere of it in water has no strong, clear peak between 0.5 and 5 eV, but rises to 49 μm² per μm³ by 5 eV. The sphere's plasmon needs ε₁ near −3.5 and a small ε₂.", "From 0.73 eV to 2.21 eV, ε₁ is negative for one polarisation and positive for another, and that is the widest of several such stretches. But to count as hyperbolic it has to be larger in size than ε₂ in both, and no such range is 0.05 eV wide. Within that stretch it comes nearest at 0.90 eV, where ε is −14 + 42i at 45° from a and 8.2 + 26i along b."]}, "run_times": {"this_property": ["r²SCAN single point with independent-particle optics (9 atoms, 400 k-points, 200-point k-mesh for the optics, 109 bands, k·p interpolation between the k-points): 1.8 min on 4 vCPUs (AMD EPYC)."]}}